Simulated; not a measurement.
{"property": "core-level binding energies and their shifts (XPS)", "surface": "bare Cu(111)", "species": "WCl5 (tungsten pentachloride), adsorbed whole. Its W is bonded to 3 Cu of the surface; 2 of its Cl are each bonded to 1 Cu of the surface; 2 of its Cl are each bonded to 2 Cu of the surface.", "structure_from": "r²SCAN+rVV10 in our DFT code relaxed it, after a search with a learned potential. It's the lowest structure found in which the adsorbate stays whole, and its reactions, which may lead lower, weren't searched for. In that functional it lies at -2.82 eV from the clean slab and the free adsorbate.", "series": ["Core levels after adsorption of compounds of W on bare Cu(111), changing the ligands", "Core levels after adsorption of the compounds MCl5 on bare Cu(111), changing the central atom M", "Core levels after adsorption of WCl5 on the close-packed faces of bare metals, changing the metal", "Core levels after adsorption of WCl5 on the metals, nitrides and oxides that meet in selective deposition, changing the surface"], "slab": "The slab was cut from the bulk crystal, with 4 atomic layers. The lowest 2 are held at the bulk's places. Here its cell has 64 Cu, W and 5 Cl in all, on 0.88 nm², which makes 1.14 of the added species per nm².", "definition": "A binding energy is the energy that takes one electron out of that atom's core shell, with the other electrons relaxed and the nuclei held, as in the main line of an X-ray photoelectron spectrum (XPS). It counts from the Fermi level. For a shift from a gas, the clean face's work function is added. A shift is this line less the other, so that a positive one is a higher binding energy. Its initial-state part is the change in the depth of the shell's Kohn–Sham level without a hole, and its final-state part is the rest, which is negative where the hole is better screened. Satellites, multiplets and vibrations are left out.", "method": "Plane-wave PAW DFT in VASP 6.6.1, in r²SCAN, RPBE and PBEsol, all on that one structure, with a cutoff of 450 eV, real-space projectors, Gaussian smearing of 0.15 eV, a shifted 4×4 mesh, and the Coulomb kernel cut off across the vacuum. The PAW files are Cu, W_sv_GW and Cl_GW. Each energy is the difference of two self-consistent total energies, with and without the hole (ΔSCF). The hole is spherical and has no spin, and the rest of the core is frozen. The runs are spin-polarised, with a free moment. The electron goes to the Fermi level. Our own classical correction, for a charge and its mirror image with the calculated dipole, takes out the repulsion of the hole's periodic images. Where a run lost the species' moment, it was started again with a moment held at first and then freed, and the lower state is used, unless that start failed or strongly magnetised the slab. Charges are Bader's, from critic2, and count the hole's own. They're only a rough guide to a shift, since a hole makes its atom's basin swell, and the border between two atoms of one element moves easily. So a species' gain of Bader electrons overstates what the hole draws from the slab, most of all where its atom is bonded to the surface. A bond here is a distance within about 0.4 Å of the sum of two covalent radii.", "scale": "The calculation gives only differences, so each functional is made to match one measured line of each element, which no shift depends on: W 4f7/2 at 31.4 eV from the Fermi level in tungsten (as given by the X-Ray Data Booklet); Cl 2p3/2 at 207.39 eV in HCl gas (as given by Beach, 1985); Cu 2p3/2 at 932.7 eV from the Fermi level in copper (as given by the X-Ray Data Booklet).", "known_errors": "Our lab check was on faces of metals, clean and with atoms or small molecules. r²SCAN missed 19 measured shifts of the substrate's own top atoms by 0.07 eV on average, or 20% of their mean size (RPBE by 0.06 eV and PBEsol by 0.06 eV), and by 0.1 at most, and had the right sign in 15 of the 15 of 0.2 eV or more. It missed 34 binding energies by 0.20 eV on average, or 0.05% (RPBE by 0.26 eV and PBEsol by 0.27 eV), and by 0.7 at most. In a change of those from one species or surface to another it missed by 0.29 eV, or 23% of the changes' mean size. That met our own marks. It had no case like this one, with such a species on this sort of substrate, so these values' errors may be larger. A transition metal's own line in a compound is less sure: r²SCAN missed 6 measured shifts of Ti, Cr, Fe and Co between gases by 0.45 eV on average, or 18% (HSE06 by 0.30 eV). The scale of W is set in a metallic crystal, and carries over to other materials less well. On such scales r²SCAN's binding energies of gases were off from measurements by -0.1 to +0.1 eV for Sn, -1.2 to -0.3 eV for Ti, -1.1 to -0.3 eV for Cr, +0.3 to +0.4 eV for Fe and +0.2 to +0.9 eV for Co (at most 0.3%), and no other element was tested. A distance between such a line and another element's has that error too, and shifts between like compounds should be surer. On the molecules by which we chose the PAW files, r²SCAN's shifts differed on average from those of all-electron PySCF, whose whole core relaxes, by 0.07 eV for W (1%; 4 molecules; 0.03 eV in the final-state part alone), 0.09 eV for Cl (3%; 7 molecules; 0.03 eV in the final-state part alone) and 0.09 eV for Cu (16%; 3 molecules; 0.10 eV in the final-state part alone). In tests on Al, Cu or Ru, a line moved by 0.02 eV on average and 0.07 at most with the holes twice as far apart, at the same coverage (6 holes, in PBEsol); by 0.01 eV on average and 0.02 at most with a finer k-mesh (6 holes, in PBEsol); by 0.04 eV on average and 0.14 at most with a cutoff of 600 eV and exact projectors (6 holes, in r²SCAN). At the top of a tall species the holes' distance moved one by 0.11 eV. No thicker slab of a metal was tested. No shift of a surface species from a free molecule was checked against measurements, and such a one also has the error of the face's vacuum level. The lines are for this coverage, and include the field of the species in the other cells. In three PBEsol tests outside metals, a quarter of the coverage moved a line by 0.14 to 0.37 eV, or 14 to 27% of the species' change to the vacuum level. A line also depends on its structure: bonds 0.02 Å shorter moved one molecule's Hf 4f by 0.22 eV.", "substrate": {"about": "Its own lines are of a hole in a supercell of 64 atoms of the bulk crystal, at the slab's calculated lattice. The scales' crystals have lattices of their own, so even a pure metal's line can differ a little from the one that sets its scale.", "binding_energy_eV": {"Cu 2p3/2": {"r²SCAN": 932.8, "RPBE": 932.81, "PBEsol": 932.81}}, "clean_face's_work_function_eV": {"r²SCAN": 4.85, "RPBE": 4.61, "PBEsol": 4.92}, "work_function_with_the_species_in_r²SCAN_eV": 5.69}, "lines": [{"line": "W 4f7/2", "atom": "W1", "which_is": "W in WCl5, bonded to 5 Cl, and to 3 Cu of the surface", "atoms_like_it_with_itself": 1, "bond_lengths_ang": {"Cl": [2.3, 2.4, 2.4, 2.51, 2.51], "surface Cu": [2.55, 2.91, 2.91]}, "height_over_the_clean_face's_outermost_heavy_atom_ang": 2.3, "doubt": "The atom has a moment, so its measured line is split by the hole's spin, and this is only about the mean of those parts.", "binding_energy_eV": {"r²SCAN": 32.0, "RPBE": 32.0, "PBEsol": 31.99}, "shifts": [{"from": "free WF6's W bonded to 6 F", "eV": {"r²SCAN": -9.01, "RPBE": -8.57, "PBEsol": -8.26}, "initial-state_part_in_r²SCAN_eV": -4.92, "final-state_part_in_r²SCAN_eV": -4.09}], "in_r²SCAN": {"bader_charge_without_and_with_the_hole_e": [1.64, 1.35], "species'_gain_of_bader_electrons_with_the_hole": 1.03, "moment_without_and_with_the_hole_muB": [1.83, 1.91], "correction_for_the_hole's_images_already_included_eV": 0.0}}, {"line": "Cl 2p3/2", "atom": "Cl2", "which_is": "Cl in WCl5, bonded to W, and to 2 Cu of the surface", "atoms_like_it_with_itself": 2, "bond_lengths_ang": {"W": [2.51], "surface Cu": [2.44, 2.47]}, "height_over_the_clean_face's_outermost_heavy_atom_ang": 2.1, "binding_energy_eV": {"r²SCAN": 198.5, "RPBE": 198.6, "PBEsol": 198.65}, "shifts": [{"from": "free HCl's Cl bonded to H", "eV": {"r²SCAN": -4.04, "RPBE": -4.18, "PBEsol": -3.82}, "initial-state_part_in_r²SCAN_eV": 0.3, "final-state_part_in_r²SCAN_eV": -4.34}], "in_r²SCAN": {"bader_charge_without_and_with_the_hole_e": [-0.55, -0.03], "species'_gain_of_bader_electrons_with_the_hole": 0.64, "correction_for_the_hole's_images_already_included_eV": -0.01}}, {"line": "Cl 2p3/2", "atom": "Cl3", "which_is": "Cl in WCl5, bonded to W, and to Cu of the surface", "atoms_like_it_with_itself": 2, "bond_lengths_ang": {"W": [2.4], "surface Cu": [2.35]}, "height_over_the_clean_face's_outermost_heavy_atom_ang": 2.4, "binding_energy_eV": {"r²SCAN": 198.41, "RPBE": 198.54, "PBEsol": 198.58}, "shifts": [{"from": "free HCl's Cl bonded to H", "eV": {"r²SCAN": -4.12, "RPBE": -4.24, "PBEsol": -3.88}, "initial-state_part_in_r²SCAN_eV": 0.17, "final-state_part_in_r²SCAN_eV": -4.29}], "in_r²SCAN": {"bader_charge_without_and_with_the_hole_e": [-0.54, -0.02], "species'_gain_of_bader_electrons_with_the_hole": 0.67, "correction_for_the_hole's_images_already_included_eV": -0.01}}, {"line": "Cl 2p3/2", "atom": "Cl4", "which_is": "Cl in WCl5, bonded to W", "atoms_like_it_with_itself": 1, "bond_lengths_ang": {"W": [2.3]}, "height_over_the_clean_face's_outermost_heavy_atom_ang": 4.5, "doubt": "The hole draws much of an electron from the slab, although it lies over 4 Å above the surface. That state may be weak in a spectrum, whose main line would then lie higher.", "binding_energy_eV": {"r²SCAN": 197.5, "RPBE": 197.71, "PBEsol": 197.79}, "shifts": [{"from": "free HCl's Cl bonded to H", "eV": {"r²SCAN": -5.04, "RPBE": -5.07, "PBEsol": -4.68}, "initial-state_part_in_r²SCAN_eV": -1.01, "final-state_part_in_r²SCAN_eV": -4.03}], "in_r²SCAN": {"bader_charge_without_and_with_the_hole_e": [-0.5, 0.02], "species'_gain_of_bader_electrons_with_the_hole": 0.86, "correction_for_the_hole's_images_already_included_eV": -0.12}}, {"line": "Cu 2p3/2", "atom": "Cu5", "which_is": "surface Cu bonded to 9 Cu, and to Cl and W of the species", "atoms_like_it_with_itself": 2, "bond_lengths_ang": {"Cu": "2.51 to 2.56", "species Cl": [2.35], "species W": [2.91]}, "height_over_the_clean_face's_outermost_heavy_atom_ang": 0.1, "binding_energy_eV": {"r²SCAN": 932.72, "RPBE": 932.74, "PBEsol": 932.76}, "shifts": [{"from": "the substrate's own line", "eV": {"r²SCAN": -0.08, "RPBE": -0.07, "PBEsol": -0.05}, "initial-state_part_in_r²SCAN_eV": -0.03, "final-state_part_in_r²SCAN_eV": -0.05}], "in_r²SCAN": {"bader_charge_without_and_with_the_hole_e": [0.1, 0.61], "correction_for_the_hole's_images_already_included_eV": 0.0}}, {"line": "Cu 2p3/2", "atom": "Cu6", "which_is": "surface Cu bonded to 9 Cu, and to Cl of the species", "atoms_like_it_with_itself": 4, "bond_lengths_ang": {"Cu": "2.49 to 2.56", "species Cl": [2.47]}, "height_over_the_clean_face's_outermost_heavy_atom_ang": 0.0, "binding_energy_eV": {"r²SCAN": 932.58, "RPBE": 932.59, "PBEsol": 932.59}, "shifts": [{"from": "the substrate's own line", "eV": {"r²SCAN": -0.22, "RPBE": -0.22, "PBEsol": -0.22}, "initial-state_part_in_r²SCAN_eV": -0.34, "final-state_part_in_r²SCAN_eV": 0.12}], "in_r²SCAN": {"bader_charge_without_and_with_the_hole_e": [0.11, 0.61], "correction_for_the_hole's_images_already_included_eV": 0.0}}, {"line": "Cu 2p3/2", "atom": "Cu7", "which_is": "surface Cu bonded to 9 Cu, and to W of the species", "atoms_like_it_with_itself": 1, "bond_lengths_ang": {"Cu": "2.38 to 2.56", "species W": [2.55]}, "height_over_the_clean_face's_outermost_heavy_atom_ang": -0.2, "binding_energy_eV": {"r²SCAN": 932.93, "RPBE": 932.95, "PBEsol": 932.96}, "shifts": [{"from": "the substrate's own line", "eV": {"r²SCAN": 0.13, "RPBE": 0.14, "PBEsol": 0.15}, "initial-state_part_in_r²SCAN_eV": 0.17, "final-state_part_in_r²SCAN_eV": -0.04}], "in_r²SCAN": {"bader_charge_without_and_with_the_hole_e": [-0.12, 0.37], "correction_for_the_hole's_images_already_included_eV": 0.0}}], "agreement_of_the_functionals": {"shifts_whose_sign_they_agree_on": 6, "shifts_whose_sign_they_disagree_on": 0, "other_shifts_within_0.1_eV_of_zero_in_one_or_more": 1, "their_mean_span": "0.27 eV, or 8% of the shifts' mean size"}, "clean_face's_top_atoms'_binding_energies_in_r²SCAN_eV": ["Cu bonded to 9 Cu, 0.0 Å deep: 932.48", "Cu bonded to 12 Cu, 2.0 Å deep: 932.77"], "structure": {"about": "In Å, with z along the outward normal. The atoms with lines are numbered, and the rest of the species and the slab's nearest atoms follow.", "cell_ang": [[10.07, 0.0, 0.0], [-5.035, 8.721, 0.0], [0.0, 0.0, 21.0]], "atoms": ["W1 0.00 0.00 0.00", "Cl2 2.42 0.65 -0.13", "Cl3 -2.31 -0.62 0.10", "Cl4 0.34 -0.20 2.27", "Cu5 -0.60 1.81 -2.19", "Cu6 1.93 -2.58 -2.23", "Cu7 0.65 -0.38 -2.44", "Cl -0.61 2.32 0.10", "Cl 0.63 -2.42 -0.13", "Cu -1.87 -0.39 -2.19", "Cu -0.62 0.36 -4.30", "Cu 0.68 -1.86 -4.34", "Cu 1.95 0.34 -4.34", "Cu -0.58 -2.60 -2.23", "Cu 1.96 1.80 -2.23", "Cu 3.20 -0.38 -2.23", "Cu 3.19 -4.73 -2.31", "Cu 3.17 -1.83 -4.27", "Cu 4.45 -2.57 -2.29", "Cu 1.93 -4.01 -4.31", "Cu 0.68 4.00 -2.29", "Cu 0.68 2.50 -4.28", "Cu -3.13 1.81 -2.32", "Cu 0.67 -4.77 -2.32", "Cu -1.83 2.52 -4.31", "Cu -4.38 -0.39 -2.31", "Cu 1.91 6.14 -2.29", "Cu -0.57 -6.91 -2.32", "Cu 3.21 6.88 -4.28", "Cu -0.58 -4.01 -4.31", "Cu 4.46 -4.03 -4.32", "Cu -3.09 0.33 -4.31"]}, "run_times": ["the ground state of a slab in VASP, in PBEsol and then RPBE and then r²SCAN (70 atoms): 14,041 s on 16 vCPUs (AMD EPYC).", "the ground state of a slab in VASP, in r²SCAN and then RPBE and then PBEsol (70 atoms): 2,990 s on 16 vCPUs (AMD EPYC).", "a core hole of a slab in VASP, in PBEsol and then RPBE and then r²SCAN, 7 runs (70 atoms): 7,881 to 10,050 s each on 16 vCPUs (AMD EPYC, Intel Xeon)."]}